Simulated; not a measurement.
{"formula": "C10H6O4", "space_group": "P2_1/c", "property": "electric field gradients and quadrupole couplings", "method": {"name": "r²SCAN+rVV10", "program": "dft", "known_error": "In our tests on 74 crystals, 83 quadrupole couplings of various elements lay typically 10% from the measured ones, and within 25% four times in five, though small ones can be far off."}, "notes": ["The gradients are for atoms at rest. Vzz is the tensor's principal value of largest size. A coupling is the size of eQVzz/h, for the isotope's tabulated quadrupole moment Q (Stone, IAEA, INDC(NDS)-0833, 2021). A site's number counts its element's sites in the structure's order.", "Our tests had no ²H. Where water or a CH₃, NH₃ or NH₄ group turns, a measured coupling is an average, and can be far smaller."], "caution": "Some of these results are doubtful; see the notes after them.", "structure": {"cell": {"a": 6.005, "b": 12.095, "c": 5.553, "beta": 108.86}, "sites": [["C", "4e", 0.0809, 0.0224, 0.4439], ["C", "4e", 0.1775, 0.6282, 0.6697], ["C", "4e", 0.1907, 0.5182, 0.7771], ["C", "4e", 0.3014, 0.1563, 0.378], ["C", "4e", 0.3313, 0.0705, 0.2354], ["H", "4e", 0.0692, 0.6894, 0.7268], ["H", "4e", 0.376, 0.2381, 0.4146], ["H", "4e", 0.4455, 0.0693, 0.1199], ["O", "4e", 0.1495, 0.1283, 0.506], ["O", "4e", 0.2852, 0.6536, 0.5244]], "relaxed_in": "r²SCAN+rVV10", "starting_structure": "a measured one from the Crystallography Open Database"}, "values": {"sites": {"C1": {"Vzz_1e21_V_per_m2": -2.81, "asymmetry": 0.84}, "C2": {"Vzz_1e21_V_per_m2": 5.06, "asymmetry": 0.32}, "C3": {"Vzz_1e21_V_per_m2": 1.37, "asymmetry": 0.4}, "C4": {"Vzz_1e21_V_per_m2": -3.83, "asymmetry": 0.72}, "C5": {"Vzz_1e21_V_per_m2": 2.23, "asymmetry": 0.51}, "H1": {"Vzz_1e21_V_per_m2": 2.56, "asymmetry": 0.05, "isotope": "2H", "quadrupole_coupling_size_MHz": 0.177, "highest_NQR_line_MHz": 0.135}, "H2": {"Vzz_1e21_V_per_m2": 2.86, "asymmetry": 0.11, "isotope": "2H", "quadrupole_coupling_size_MHz": 0.198, "highest_NQR_line_MHz": 0.154}, "H3": {"Vzz_1e21_V_per_m2": 2.83, "asymmetry": 0.04, "isotope": "2H", "quadrupole_coupling_size_MHz": 0.195, "highest_NQR_line_MHz": 0.149}, "O1": {"Vzz_1e21_V_per_m2": 13.9, "asymmetry": 0.08, "Vzz_axis": "at 34° to its shortest bond (to C)", "isotope": "17O", "quadrupole_coupling_size_MHz": 8.62, "highest_NQR_line_MHz": 2.58}, "O2": {"Vzz_1e21_V_per_m2": -18.1, "asymmetry": 0.26, "Vzz_axis": "at 90° to its shortest bond (to C)", "isotope": "17O", "quadrupole_coupling_size_MHz": 11.2, "highest_NQR_line_MHz": 3.31}}}, "ground_state": {"method": "r²SCAN+rVV10", "program": "dft", "energy_above_hull_meV_per_atom": 351, "magnetic_order": "none"}, "notes_on_the_results": {"notes": ["By Löwdin's projections, O1's p orbital along the axis of Vzz holds 1.28 electrons, and the two across it 1.67 each on average; O2's p orbital along the axis of Vzz holds 1.86 electrons, and the two across it 1.44 each on average. These counts move charge from anions to cations, so they compare only between sites with like neighbours, and to about 0.03 electron. In our tests such counts followed large changes of a gradient, but not always those of about 10%.", "Where the asymmetry is near 1, Vzz's sign and axis say little.", "The remaining notes are on the crystal's structure and ground state.", "In our tests on crystals of molecules, so narrow a gap in r²SCAN+rVV10 was typically 25 to 40% narrower than HSE06's, which may itself be too narrow."]}, "run_times": {"this_property": ["r²SCAN+rVV10 single point with electric field gradients (40 atoms, 96 k-points): 16 s on 16 vCPUs (Intel Xeon).", "r²SCAN+rVV10 single point (40 atoms, 96 k-points): 21 s on 16 vCPUs (Intel Xeon).", "Together these used 9.9 vCPU-minutes."]}}